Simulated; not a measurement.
{"formula": "Ca6TiO8", "space_group": "Fm-3m", "property": "Seebeck coefficient against doping and temperature", "of": {"carriers": "holes"}, "method": {"name": "Boltzmann equation at a constant relaxation time, on r²SCAN's bands with spin–orbit coupling", "program": "The DFT code and BoltzTraP2 26.3.1"}, "notes": ["BoltzTraP2 interpolated the bands from 29 k-points that symmetry leaves distinct, and misses further points near the edges by about 2 meV.", "Each mass is that of one parabolic band with as many holes and the same conductivity or Seebeck coefficient.", "While one sign of carrier conducts, the coefficient depends on how the relaxation time changes with energy, and not on its length. The second set of values has scattering in proportion to the density of states, which in doped crystals missed measurements by more, nearly always falling short, and sometimes had the wrong sign.", "Doping only moves the Fermi level in the static crystal's bands, which is crude at 10²¹ per cm³. Phonon drag and polarons are left out, and whether the crystal can be so doped or so heated isn't calculated.", "The remaining notes are on the crystal's structure and ground state.", "In a wide-gap oxide of Ti, V, Nb, Ta, Mo or W, the gap in r²SCAN is typically 0 to 15% below the measured edge of absorption, by our tests."], "caution": "Some of these results are doubtful; see the notes after them.", "values": {"net_doping_per_cm3": [1e+18, 1e+19, 1e+20, 1e+21], "seebeck_coefficient_microvolt_per_K": {"300 K": [721, 524, 330, 164], "600 K": [823, 625, 427, 234], "900 K": [866, 668, 470, 273]}, "seebeck_coefficient_with_scattering_by_density_of_states_microvolt_per_K": {"300 K": [625, 427, 237, 86], "600 K": [743, 545, 348, 164], "900 K": [809, 610, 413, 222]}, "conductivity_over_relaxation_time_1e18_per_ohm_m_s": {"300 K": [0.0082, 0.082, 0.81, 7.8], "600 K": [0.0065, 0.065, 0.65, 6.2], "900 K": [0.0051, 0.051, 0.51, 4.9]}, "fermi_level_below_the_valence_band_top_eV": {"300 K": [-0.14, -0.08, -0.02, 0.06], "600 K": [-0.36, -0.24, -0.12, 0.01], "900 K": [-0.61, -0.43, -0.25, -0.06]}, "conductivity_mass_in_electron_masses": {"300 K": [3.4, 3.4, 3.5, 3.6], "600 K": [4.3, 4.3, 4.3, 4.6], "900 K": [5.5, 5.5, 5.6, 5.8]}, "seebeck_mass_in_electron_masses": {"300 K": [5.8, 5.9, 6.0, 7.0], "600 K": [6.4, 6.4, 6.4, 6.4], "900 K": [6.0, 6.0, 6.0, 5.9]}, "highest_power_factor_over_relaxation_time_1e10_W_per_m_K2_s": {"300 K": 21, "600 K": 34, "900 K": 36}, "doping_at_that_power_factor_per_cm3": {"300 K": 1e+21, "600 K": 1e+21, "900 K": 1e+21}, "seebeck_coefficient_at_that_power_factor_microvolt_per_K": {"300 K": 164, "600 K": 234, "900 K": 273}, "gap_of_these_bands_eV": 3.96}, "structure": {"cell": {"a": 9.416}, "sites": [["Ca", "24d", 0, 0.25, 0.25], ["Ti", "4a", 0, 0, 0], ["O", "8c", 0.25, 0.25, 0.25], ["O", "24e", 0.2131, 0, 0]], "relaxed_in": "r²SCAN", "starting_structure": "a calculated one from the Alexandria database"}, "ground_state": {"method": "r²SCAN", "program": "dft", "energy_above_hull_meV_per_atom": 15, "magnetic_order": "none"}, "notes_on_the_results": {"notes": ["The bands have a gap of 3.96 eV, against a gap of 3.98 eV without spin–orbit coupling.", "Within 0.3 eV of their top, the valence bands have maxima at Γ (one valley, shared by 2 bands), at Γ (one valley, 0.04 eV lower), at X (3 valleys, 0.11 eV lower), at X (3 valleys, 0.13 eV lower) and further off at other points. Valleys with a barrier of under 15 meV between them count as one.", "The highest power factor is sought among the dopings of 10¹⁷ to 10²¹ per cm³ that give the coefficient the carriers' own sign, and leave the Fermi level within 0.5 eV of the gap. At 300, 600 and 900 K it is still rising at one of those limits."], "on_the_method": {"known_error": "In our only tests with gaps over 1 eV in r²SCAN, on three oxides and TiCoSb, whose gaps reach 2.2 eV, it fell short of all 14 measured coefficients, typically by a third."}}, "run_times": {"this_property": ["r²SCAN+SOC single point with band energies, 2 runs (15 atoms, 4×4×4 k-mesh): 15 s (bands at 16 k-points) and 21 s (bands at 33 k-points) on 16 vCPUs (AMD EPYC).", "BoltzTraP2, band interpolation and Boltzmann transport (15 atoms, 16 bands, 29 irreducible k-points): 11 s on 4 vCPUs (AMD EPYC).", "BoltzTraP2, band interpolation and search for valleys (15 atoms, 16 bands, 29 irreducible k-points): 3 s on 4 vCPUs (AMD EPYC).", "Together these used 11 vCPU-minutes."]}}